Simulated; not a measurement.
{"formula": "K3Tl4I8", "space_group": "C2/m", "property": "orbital make-up of the electronic states", "method": {"name": "r²SCAN+rVV10, with Löwdin's projections of the states", "program": "our DFT code", "known_error": "In our tests on 61 crystals, our DFT code and VASP agreed within 0.05 eV on a centre and 1 point on a share nine times in ten, but another choice of orbitals often changes a share by 10 to 60% of itself, and typically moves a centre by 0.1 eV, or by 0.3 for an early metal's d and 0.7 for a metal's p."}, "notes": ["Our DFT code projects the states on free atoms' orbitals, made orthogonal by Löwdin's method, and our own script averages over energy, so counts and shares are approximate.", "A shell's centre is the mean energy of the middle 80% of its filled states, over all its element's atoms, and its marks are the means around their 10% and 90% points. Its count includes its share of the bonds, so a formally empty shell has one too.", "Energies are from the Fermi level, and states are counted down to −17 eV. A shell may have gaps between its marks, so its centre is a mean and needn't be a level. Weight in a distant band can pull a mark far out, and the centre too.", "Densities of states are of both spins, and are converged to about 5%, except beside narrow peaks and in dips. Those at the Fermi level are averaged over about 0.1 eV, so beside a steep edge they take in its tail.", "The empty d shell of K isn't projected on, though those of Ca, Sr and Ba are. So the other atoms' figures take in part of that weight, and can read up to about a fifth higher than they would beside one of those three.", "The rest of the states lies in shells that aren't named, such as most elements' outer s, or in no orbital, as between the atoms. Most metals' empty p shells aren't projected on, so their neighbours' counts and shares take in part of that weight.", "These states are calculated without spin–orbit coupling, which would split I 5p and Tl 6p.", "The remaining notes are on the crystal's structure and ground state.", "Without a U, r²SCAN+rVV10 can turn an insulating oxide or halide with moments into a metal.", "r²SCAN+rVV10 can give a metal moments that are too large, or that the real one lacks, and can choose the wrong order."], "values": {"filled_shells": {"K 3p": {"electrons_per_atom": 6.0, "centre_eV": -13.33, "lower_mark_eV": -13.4, "upper_mark_eV": -13.2}, "Tl 6s": {"electrons_per_atom": 1.9, "centre_eV": -4.32, "lower_mark_eV": -5.4, "upper_mark_eV": -0.6}, "Tl 6p": {"electrons_per_atom": 1.0, "centre_eV": null, "lower_mark_eV": null, "upper_mark_eV": -1.5}, "I 5p": {"electrons_per_atom": 5.4, "centre_eV": -1.71, "lower_mark_eV": -3.0, "upper_mark_eV": -0.9}}, "states_at_the_fermi_level_per_eV_per_atom": 0.13, "mean_states_per_eV_per_atom_in_ranges_from_the_fermi_level": {"−1.5 to 0 eV": 0.89, "−0.3 to 0 eV": 0.23, "0 to 0.3 eV": 0.22, "0 to 1.5 eV": 0.044}, "shares_at_the_fermi_level_percent": {"I 5p": 67, "Tl 6s": 30, "the rest": 2}, "states_at_the_fermi_level_per_eV_per_atom_of_its_element": {"Tl 6s": 0.15, "Tl 6p": 0.002, "I 5p": 0.17}}, "structure": {"cell": {"a": 13.88, "b": 13.87, "c": 9.787, "beta": 134.83}, "sites": [["K", "2a", 0, 0, 0], ["K", "4e", 0.25, 0.25, 0], ["Tl", "2b", 0, 0.5, 0], ["Tl", "2d", 0, 0.5, 0.5], ["Tl", "4f", 0.25, 0.25, 0.5], ["I", "4g", 0, 0.2493, 0], ["I", "4h", 0, 0.2658, 0.5], ["I", "4i", 0.2651, 0, 0.4993], ["I", "4i", 0.2669, 0, 0.0341]], "relaxed_in": "r²SCAN+rVV10", "starting_structure": "a calculated one from the Alexandria database"}, "ground_state": {"method": "r²SCAN+rVV10", "program": "our DFT code", "energy_above_hull_meV_per_atom": 53, "magnetic_order": "antiferromagnetic"}, "notes_on_the_results": {"notes": ["Part of Tl 6p lies far down, among the s bands, which pull its lower mark down to −12.0 eV, and can pull its centre too, which comes out at −3.67 eV, so neither is given as a value.", "Within 1.5 eV of the Fermi level the density of states, per eV and atom and averaged over about 0.1 eV, is highest (2.99) at −1.40 eV. It stays above half of that from −1.88 to −1.23 eV, which reaches beyond those 1.5 eV. Within 1.5 eV of the Fermi level it is lowest (0.000) at the upper end of that range.", "The remaining notes are on the crystal's structure and ground state.", "Spin–orbit coupling takes the ground state's density of states at the Fermi level from 0.13 to 0.16 per eV per atom."]}, "run_times": {"this_property": ["Our DFT code, r²SCAN+rVV10 single point with density of states (30 atoms, 48 k-points, 245-point k-mesh for the density of states, spin-polarised): 11 min on 16 vCPUs (AMD EPYC)."]}}